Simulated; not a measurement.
{"formula": "C14H17ClN2O3", "space_group": "P-1", "property": "band gap", "method": {"name": "HSE06, without phonons or spin–orbit coupling, but for the values that name the coupling", "program": "dft", "known_error": ""}, "notes": ["HSE06's band edges were sought on its k-mesh, at points where the ground state's bands lie at or near their edges, and where its own levels pointed to a narrower gap. So a place that symmetry doesn't fix is usually taken from those bands, and is only rough.", "Coordinates of k are in the reciprocal axes of the conventional cell."], "structure": {"cell": {"a": 6.706, "b": 9.093, "c": 11.652, "alpha": 94.34, "beta": 100.9, "gamma": 102.92}, "sites": [["C", "2i", 0.0255, 0.4757, 0.1965], ["C", "2i", 0.073, 0.6113, 0.131], ["C", "2i", 0.1565, 0.7668, 0.5242], ["C", "2i", 0.1897, 0.8765, 0.1727], ["C", "2i", 0.2063, 0.9028, 0.7241], ["C", "2i", 0.2134, 0.9119, 0.6061], ["C", "2i", 0.2589, 0.0096, 0.2636], ["C", "2i", 0.2578, 0.0307, 0.8068], ["C", "2i", 0.2771, 0.0587, 0.5734], ["C", "2i", 0.3294, 0.1632, 0.235], ["C", "2i", 0.3371, 0.1848, 0.1082], ["C", "2i", 0.3195, 0.1738, 0.7724], ["C", "2i", 0.3307, 0.1906, 0.656], ["C", "2i", 0.4001, 0.3465, 0.6211], ["H", "2i", 0.0355, 0.6266, 0.8672], ["H", "2i", 0.0663, 0.376, 0.9297], ["H", "2i", 0.0318, 0.7654, 0.4488], ["H", "2i", 0.0938, 0.5143, 0.7532], ["H", "2i", 0.1107, 0.6709, 0.5725], ["H", "2i", 0.1658, 0.4627, 0.2555], ["H", "2i", 0.1939, 0.6053, 0.0809], ["H", "2i", 0.1588, 0.791, 0.7511], ["H", "2i", 0.179, 0.1559, 0.0536], ["H", "2i", 0.2465, 0.0167, 0.897], ["H", "2i", 0.2873, 0.7512, 0.4857], ["H", "2i", 0.2888, 0.3701, 0.5473], ["H", "2i", 0.3411, 0.1944, 0.4386], ["H", "2i", 0.3604, 0.2747, 0.8363], ["H", "2i", 0.4264, 0.1123, 0.0737], ["H", "2i", 0.4205, 0.4336, 0.6946], ["H", "2i", 0.4493, 0.6376, 0.4055], ["O", "2i", 0.1483, 0.7448, 0.2174], ["O", "2i", 0.168, 0.8841, 0.0669], ["O", "2i", 0.382, 0.2736, 0.3123], ["N", "2i", 0.2467, 0.9779, 0.3717], ["N", "2i", 0.2934, 0.0852, 0.4584], ["Cl", "2i", 0.4573, 0.376, 0.0924]], "relaxed_in": "r²SCAN+rVV10", "starting_structure": "a measured one from the Crystallography Open Database"}, "values": {"band_gap_eV": 2.79, "gap_type": "indirect, but nearly direct", "valence_top_at": "near k = (−0.28, 0.11, 0.39)", "conduction_bottom_at": "zone-boundary point k = (−0.5, 0.5, 0.5)", "least_direct_gap_eV": 2.8, "least_direct_gap_at": "zone-boundary point k = (−0.5, 0.5, 0.5)", "band_gap_with_spin_orbit_eV": 2.79}, "ground_state": {"method": "r²SCAN+rVV10", "program": "dft", "energy_above_hull_meV_per_atom": 240, "band_gap_eV": 2.12, "magnetic_order": "none"}, "notes_on_the_results": {"notes": ["Spin–orbit coupling doesn't change the gap in r²SCAN on this structure, and so is taken not to change HSE06's.", "The remaining notes are on the crystal's structure and ground state.", "Its volume ends 8% smaller than in the measured structure from which it began. The calculation leaves out thermal and zero-point expansion."]}, "run_times": {"this_property": ["HSE06 single point with band energies (74 atoms, 18 k-points, bands at 7 k-points): 64 s on 32 vCPUs (Intel Xeon).", "r²SCAN single point, 2 runs (74 atoms): 16 s (18 k-points) and 62 s (72 k-points) on 16 vCPUs (Intel Xeon).", "r²SCAN single point with band energies, 3 runs (74 atoms, 18 k-points): from 8 s (bands at 15 k-points) to 48 s (bands at 68 k-points) on 16 vCPUs, summing to 68 s.", "r²SCAN+SOC single point with band energies (74 atoms, 18 k-points, with a search for the band edges over many further k-points): 19 s on 16 vCPUs (AMD EPYC).", "Together these used 78 vCPU-minutes.", "Of these, the runs added for a study of the band edges with spin–orbit coupling (methods run: r²SCAN, r²SCAN+SOC) used 44 vCPU-minutes.", "A calculation may also rest on runs that weren't added for it."]}}